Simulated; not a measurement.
{"subject": "4H-SiC with Zn on 1.56% of the Si sites (7.6×10²⁰ cm⁻³)", "series": ["Dopants on 1.56% of the Si sites of 4H-SiC (7.6×10²⁰ cm⁻³)", "Zn on Si in 4H-SiC"], "host": {"name": "4H-SiC", "space_group": "P6_3mc", "conventional_vectors_ang": {"a": [1.539, -2.665, 0.0], "b": [-3.078, 0.0, 0.0], "c": [0.0, 0.0, -10.077]}, "about": "Its lattice was relaxed beforehand in our DFT code, with r²SCAN.", "conduction_edge_at": "M", "valence_edge_at": "Γ"}, "cell": {"about": "One neutral dopant in a periodic cell with the undoped lattice, so the dopants form an ordered array, all of them substitutional, with no pairs, clusters or compensating defects. It doesn't show whether so much can be dissolved, or how much of it would be active in a real sample. In particular, one neutral dopant can't form a negative DX centre by taking another's electron.", "formula": "Si63C64Zn", "nearest_dopants_apart_ang": 10.1, "vectors_ang": [[0.0, 0.0, 10.077], [12.311, 0.0, 0.0], [-6.156, 10.662, 0.0]]}, "structure": {"method": "r²SCAN in VASP 6.6.1 (our patched build), on a k-mesh of 3×3×3, through Γ, with our own optimiser. PBEsol first relaxed 12 starts with no symmetry in a cell of 72 atoms: the dopant on each of the 2 distinct sites, and on the best one or two, with its neighbours moved out or in, with a bond broken in either of two ways, and shaken. r²SCAN then relaxed the lowest few there, each with the symmetry that it nearly had, and the best once more with no symmetry and a bond stretched. The lowest, and up to three others that might be lower at this concentration, were then relaxed in this cell. A form with less symmetry is taken only if it's lower by about 0.03 eV. In r²SCAN, a dopant whose valence differs from the replaced atom's began with a moment, and unless one is given lost it, or was lower without it. A hybrid's own relaxation, which wasn't run, might trap a carrier that this leaves free. On a k-mesh of 4×4×4, shifted off Γ, the best form's forces were large, so it was relaxed again there. The other forms' energies are from before that, on the first mesh.", "site": "Si 2b, beside 4 C (hexagonal)", "point_group": "3m", "keeps_the_site's_symmetry": true, "dopant's_move_ang": 0.02, "bonds_ang": ["C 2.019", "C 2.045", "C 2.045", "C 2.045"], "moment_bohr_magnetons": 1.99, "the_replaced_atom's_bonds_ang": ["C 1.886", "C 1.886", "C 1.886", "C 1.895"], "atoms_near_the_dopant_ang": ["Zn 0.000 0.000 0.000", "C 0.000 0.000 2.019", "C 1.664 0.960 -0.702", "C -1.664 0.960 -0.702", "C 0.000 -1.921 -0.702", "Si 1.540 0.889 2.512", "Si -1.540 0.889 2.512", "Si 0.000 -1.778 2.512", "Si -1.541 2.672 -0.013", "Si 1.544 -2.670 -0.013", "Si 3.084 -0.002 -0.013", "Si 1.541 2.672 -0.013", "Si -3.084 -0.002 -0.013", "Si -1.544 -2.670 -0.013", "Si 1.545 0.892 -2.547", "Si -1.545 0.892 -2.547", "Si 0.000 -1.784 -2.547", "C -1.540 2.667 1.880", "C 1.539 -2.667 1.880", "C 3.079 0.001 1.880", "C 1.540 2.667 1.880", "C -3.080 0.001 1.880", "C -1.539 -2.667 1.880", "C 0.000 3.557 -0.646", "C 3.080 -1.778 -0.646", "C -3.080 -1.778 -0.646", "C 1.540 -0.889 -3.161", "C 0.000 1.779 -3.161", "C -1.541 -0.889 -3.161"], "other_forms": [{"energy_over_it_eV": 0.11, "site": "Si 2a, beside 4 C (quasi-cubic)", "point_group": "3m", "keeps_the_site's_symmetry": true, "dopant's_move_ang": 0.04, "bonds_ang": ["C 2.003", "C 2.044", "C 2.044", "C 2.044"]}], "notes": ["Another site or form lies close, and the other methods might prefer it."]}, "lattice_strain": {"method": "r²SCAN in VASP 6.6.1 (our patched build): the doped cell's stress, less the undoped cell's and corrected for the plane waves' cutoff and the forces left on its atoms, over the host's stiffness. This is the strain that would free the cell, to first order, averaged over the dopant's orientations. It includes the free carriers' own effect. The bands below are at the undoped lattice, and the gap's further change is the undoped host's under this strain, in r²SCAN.", "known_error": "Against measured lattices, for 17 dopants in Si, Ge, diamond, GaAs, GaSb and two oxides, the median error in the strain over the dopants' density was 0.25 Å³, or 9%, with every sign right, which passed our check. In those oxides, Nb's in SrTiO₃ was 1% too large, and Sn's in In₂O₃ 37% too small. It has no layered host.", "mean_linear_strain_percent": 0.119, "by_axis_percent": {"across c": 0.105, "along c": 0.148}, "linear_strain_over_the_dopants'_density_ang3": 1.58, "gap's_further_change_eV": -0.004}, "bands": {"method": "Each method is a self-consistent run in VASP 6.6.1 (our patched build) on the structure above, with a Gaussian smearing of 0.08 eV and no spin–orbit coupling. Our own script unfolds its orbitals by projecting them on the host's Bloch states. A doped cell's band edge is where most of the weight of the host's edge state has gone, so the dopant's own states may lie in the gap beyond it. Where the dopant splits degenerate states, an edge or valley is the mean of those that fold onto one k-point of the cell. Changes are from the same cell with no dopant, and an edge's own shift is against the mean potential at the cores of the host's atoms beyond the dopant's neighbours. A share on an atom is that of the weight within all the atoms' spheres. Carriers count as free where over half of their orbital (or 35%, if that gives a whole number of them) lies on the host's few states nearest the edge, or nearly all on its nearest dozen, and the edge itself holds some. Two filled orbitals that share one such state evenly count as one. The plane waves reach 430 eV, with the PAW files C_GW, Si_GW and Zn_GW. Levels are from the doped cell's valence edge, and their ranges are over the k-points that were run. The dopant's own are the states with over a quarter of their weight on it, within the energies that were looked at. For these levels, an edge that isn't well defined is taken as the undoped cell's, aligned by the potential at the cores, or, in a cell with no free carriers or partly filled band, as its lowest empty level, if that is higher.", "known_error": "Which of a dopant's carriers are bound, and its own levels, weren't checked against measurements, and one dopant in a cell can't be a mixture of charge states. Mo on 6.25% of In₂O₃'s In sites has no free electrons here in HSE06, though measured Mo-doped films have 2 to 5×10²⁰ cm⁻³. In our tests on F in ZnO and Al in Si, a cutoff of 620 eV with finer grids moved the meta-GGAs' change of gap, Fermi level and mass by at most 1%. For Al in 54 atoms of Si, a finer k-mesh moved HSE06's by 3%, 1% and under 1%. The array's shape matters. For 147 dopants in two shapes of cell, scaled to one concentration, r²SCAN's change of gap differed by a median of 0.012 eV (28% of it), and for one in ten by over 0.04 eV, or more than its own size.", "HSE06, a screened hybrid": {"k_mesh": "2×2×2, shifted off Γ", "spin": "It was started with a moment, and the array's moments are all parallel. An edge's level is the two spins' mean.", "outcome": "It gives no free carriers to the host's bands. The Fermi level lies in a partly filled band of the dopant's own making.", "moment_bohr_magnetons": {"cell": 2.0, "in_the_dopant's_sphere": 0.17, "in_its_neighbours'": 0.68}, "undoped_gap_eV": 3.136, "conduction_edge": {"shift_eV": 0.07, "weight_kept_percent": 98, "on_the_dopant_percent": 0.5, "split_in_the_minority_spin_between": [{"shift_eV": 0.052, "weight_percent": 85}, {"shift_eV": 0.222, "weight_percent": 8}], "minority_spin_over_majority_eV": 0.012}, "valence_edge": {"note": "It isn't well defined, since the dopant spreads its weight over levels that lie well apart.", "split_in_the_minority_spin_between": [{"shift_eV": -0.104, "weight_percent": 78}, {"shift_eV": 0.855, "weight_percent": 19}]}, "valence_band_at_the_level_that_one_hole_for_each_dopant_would_reach": {"slope_over_the_undoped_band's": 0.89, "at_each_pair_of_k_points": [0.9, 0.89], "with_only_the_seven_nearest_put_down_to_the_array": 0.87, "with_the_array's_own_slowing": 0.72, "weight_kept_percent": 69, "on_the_dopant_percent": 3.2, "mostly_in_its_shell": "p", "on_the_replaced_atom_when_undoped_percent": 0.4}, "impurity_bands_in_the_gap": [{"spin": "minority", "range_at_its_few_k_points_eV": [0.32, 0.53], "on_the_dopant_percent": 18, "on_its_neighbours_percent": 42, "can_hold_electrons": 1}, {"spin": "minority", "range_at_its_few_k_points_eV": [0.55, 0.85], "on_the_dopant_percent": 16, "on_its_neighbours_percent": 39, "can_hold_electrons": 2}], "energies_looked_at_eV": [-1.0, 6.7], "notes": ["Its k-mesh is too coarse to give a wide band's mean level or filling, and may part one such band into several entries."]}, "r²SCAN, a meta-GGA": {"k_mesh": "4×4×4, shifted off Γ", "spin": "It was started with a moment, and the array's moments are all parallel. An edge's level is the two spins' mean.", "outcome": "It gives no free carriers to the host's bands. The Fermi level lies in a partly filled band of the dopant's own making.", "moment_bohr_magnetons": {"cell": 1.99, "in_the_dopant's_sphere": 0.17, "in_its_neighbours'": 0.62}, "undoped_gap_eV": 2.605, "conduction_edge": {"shift_eV": 0.072, "weight_kept_percent": 98, "on_the_dopant_percent": 0.5, "split_in_the_minority_spin_between": [{"shift_eV": 0.061, "weight_percent": 88}, {"shift_eV": 0.247, "weight_percent": 10}], "minority_spin_over_majority_eV": 0.014}, "valence_edge": {"note": "It isn't well defined, since the dopant spreads its weight over levels that lie well apart.", "split_in_the_minority_spin_between": [{"shift_eV": -0.112, "weight_percent": 73}, {"shift_eV": 0.539, "weight_percent": 25}]}, "valence_band_at_the_level_that_one_hole_for_each_dopant_would_reach": {"slope_over_the_undoped_band's": 0.89, "at_each_pair_of_k_points": [0.9, 0.88], "with_only_the_seven_nearest_put_down_to_the_array": 0.86, "with_the_array's_own_slowing": 0.69, "weight_kept_percent": 65, "on_the_dopant_percent": 4.1, "mostly_in_its_shell": "p", "on_the_replaced_atom_when_undoped_percent": 0.4}, "impurity_bands_in_the_gap": [{"spin": "minority", "mean_eV": 0.28, "range_eV": [0.03, 0.54], "filled_percent": 34, "on_the_dopant_percent": 16, "on_its_neighbours_percent": 37, "can_hold_electrons": 3}], "energies_looked_at_eV": [-1.0, 6.2]}, "TASK, a meta-GGA made for band gaps": {"k_mesh": "4×4×4, shifted off Γ", "spin": "It was started with a moment, and the array's moments are all parallel. An edge's level is the two spins' mean.", "outcome": "It gives no free carriers to the host's bands. The Fermi level lies in a partly filled band of the dopant's own making.", "moment_bohr_magnetons": {"cell": 1.98, "in_the_dopant's_sphere": 0.17, "in_its_neighbours'": 0.65}, "undoped_gap_eV": 2.955, "conduction_edge": {"shift_eV": 0.075, "weight_kept_percent": 98, "on_the_dopant_percent": 0.6, "minority_spin_over_majority_eV": 0.011}, "valence_edge": {"note": "It isn't well defined, since the dopant spreads its weight over levels that lie well apart.", "split_in_the_majority_spin_between": [{"shift_eV": -0.252, "weight_percent": 27}, {"shift_eV": 0.114, "weight_percent": 70}]}, "valence_band_at_the_level_that_one_hole_for_each_dopant_would_reach": {"slope_over_the_undoped_band's": 0.88, "at_each_pair_of_k_points": [0.89, 0.87], "with_only_the_seven_nearest_put_down_to_the_array": 0.85, "with_the_array's_own_slowing": 0.67, "weight_kept_percent": 62, "on_the_dopant_percent": 4.5, "mostly_in_its_shell": "p", "on_the_replaced_atom_when_undoped_percent": 0.4}, "impurity_bands_in_the_gap": [{"spin": "minority", "mean_eV": 0.28, "range_eV": [0.01, 0.55], "filled_percent": 34, "on_the_dopant_percent": 16, "on_its_neighbours_percent": 37, "can_hold_electrons": 3}], "energies_looked_at_eV": [-1.1, 6.5]}, "LAK, a meta-GGA made for gaps and bonding": {"k_mesh": "4×4×4, shifted off Γ", "spin": "It was started with a moment, and the array's moments are all parallel. An edge's level is the two spins' mean.", "outcome": "It gives no free carriers to the host's bands. The Fermi level lies in a partly filled band of the dopant's own making.", "moment_bohr_magnetons": {"cell": 2.0, "in_the_dopant's_sphere": 0.18, "in_its_neighbours'": 0.65}, "undoped_gap_eV": 3.008, "conduction_edge": {"shift_eV": 0.068, "weight_kept_percent": 98, "on_the_dopant_percent": 0.5, "split_in_the_minority_spin_between": [{"shift_eV": 0.056, "weight_percent": 89}, {"shift_eV": 0.241, "weight_percent": 8}], "minority_spin_over_majority_eV": 0.008}, "valence_edge": {"note": "It isn't well defined, since the dopant spreads its weight over levels that lie well apart.", "split_in_the_majority_spin_between": [{"shift_eV": -0.236, "weight_percent": 29}, {"shift_eV": 0.123, "weight_percent": 68}]}, "valence_band_at_the_level_that_one_hole_for_each_dopant_would_reach": {"slope_over_the_undoped_band's": 0.87, "at_each_pair_of_k_points": [0.88, 0.86], "with_only_the_seven_nearest_put_down_to_the_array": 0.84, "with_the_array's_own_slowing": 0.67, "weight_kept_percent": 63, "on_the_dopant_percent": 4.8, "mostly_in_its_shell": "p", "on_the_replaced_atom_when_undoped_percent": 0.4}, "impurity_bands_in_the_gap": [{"spin": "minority", "mean_eV": 0.34, "range_eV": [0.11, 0.59], "filled_percent": 33, "on_the_dopant_percent": 17, "on_its_neighbours_percent": 38, "can_hold_electrons": 3}], "energies_looked_at_eV": [-1.0, 6.6]}, "agreement": "The methods agree on the number of free carriers."}, "run_times": ["PBEsol relaxation of a doped cell in VASP, 12 runs (72 atoms): 208 to 407 s each on 8 vCPUs (AMD EPYC).", "r²SCAN relaxation of a doped cell in VASP, 7 runs (72 to 128 atoms): 785 to 3,133 s each on 32 vCPUs (AMD EPYC, Intel Xeon).", "r²SCAN bands of the doped cell in VASP, 2 runs (128 atoms): 843 to 1,800 s each on 32 vCPUs (AMD EPYC).", "r²SCAN stress of the doped cell in VASP, 2 runs (128 atoms): 1,663 to 1,802 s each on 32 vCPUs (AMD EPYC, Intel Xeon).", "r²SCAN stress of the undoped cell in VASP (128 atoms): 677 s on 32 vCPUs (AMD EPYC).", "r²SCAN bands of the undoped cell in VASP (128 atoms): 928 s on 32 vCPUs (AMD EPYC).", "TASK bands of the doped cell in VASP (128 atoms): 1,917 s on 32 vCPUs (AMD EPYC).", "TASK bands of the undoped cell in VASP (128 atoms): 501 s on 32 vCPUs (Intel Xeon).", "LAK bands of the doped cell in VASP (128 atoms): 1,623 s on 32 vCPUs (AMD EPYC).", "LAK bands of the undoped cell in VASP (128 atoms): 839 s on 32 vCPUs (AMD EPYC).", "HSE06 bands of the doped cell in VASP (128 atoms): 17,302 s on 32 vCPUs (AMD EPYC).", "HSE06 bands of the undoped cell in VASP (128 atoms): 6,507 s on 32 vCPUs (AMD EPYC)."]}